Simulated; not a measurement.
{"formula": "Dy2O3", "space_group": "C2/m", "property": "point defect", "of": {"defect": "F on O's site", "site": ["O", "4i", 0.0287, 0, 0.6564]}, "method": {"name": "r²SCAN supercell at one k-point, searched from several starting structures in PBEsol, corrected for its size, and set against HSE06's band edges", "program": "VASP 6.6.1, with our DFT code for the band edges and the permittivity, and pydefect 0.10.1 for the correction", "known_error": "Twenty donors' levels were 0.15 eV from measured ones on average, but the seven deeper than 0.1 eV were 0.4 off and the worst 1.4; formation energies were 0.5 eV off for Schottky and Frenkel pairs, nearly all in halides, and a like calculation of neutral oxygen vacancies was 0.8 eV off."}, "notes": ["Charges from +1 to −1 were calculated, in a supercell of 75 atoms whose images lie 10.2 Å apart. There, at one mean-value k-point, away from Γ, VASP relaxed eleven defect structures with PBEsol, and then, with r²SCAN, the best at each charge that the defect held. A relaxation stops, often at its first step in the second functional, once it is predicted to gain under 4 meV more in the first or 8 meV in the second, and that gain is counted. One that runs out of steps may have up to 50 meV left. The size correction (after Kumagai and Oba) uses a static permittivity of 18 to 28 by axis. Of three sites it is on the one that is lowest at a charge of +1, by 0.06 and 0.07 eV in PBEsol. Its other charges were started only there, and on another site its levels may differ. Of the five sites that O has, only three were calculated.", "Aligned by the mean electrostatic potential, HSE06's valence-band top lies 0.72 eV below r²SCAN's, and its conduction-band bottom 0.26 eV above r²SCAN's, whose gap is 4.58 eV with the supercell's settings. The 4f electrons of Dy are held in the core, so any band edge, level or trapping that they would bring is left out. Unless it is said below, a deep level stays put while those edges move, so its depth changes by that edge's shift.", "The remaining notes are on the crystal's structure and ground state.", "Dy is calculated as trivalent, with its 4f electrons held in the core, so their moment and levels are left out. Its PAW file is pslibrary's, regenerated with an added f projector that was set by agreement with VASP.", "The gap in r²SCAN is usually too narrow, but the 4f levels that are left out, above all Pr's and Tb's, can really lie inside a wide gap, and make the real one narrower still."], "caution": "Some of these results are doubtful; see the notes after them.", "structure": {"cell": {"a": 13.91, "b": 3.486, "c": 8.596, "beta": 100.07}, "sites": [["Dy", "4i", 0.135, 0, 0.487], ["Dy", "4i", 0.1907, 0, 0.1373], ["Dy", "4i", 0.4669, 0, 0.1869], ["O", "2a", 0, 0, 0], ["O", "4i", 0.0287, 0, 0.6564], ["O", "4i", 0.2941, 0, 0.3764], ["O", "4i", 0.3251, 0, 0.0299], ["O", "4i", 0.3721, 0, 0.7175]], "relaxed_in": "r²SCAN", "starting_structure": "a calculated one from the Open Quantum Materials Database"}, "values": {"host_band_gap_eV": 5.56, "stable_charges": [1, -1], "further_charges_may_be_stable": true, "transition_levels": [{"charges": "+1/-1", "above_valence_band_eV": 5.29, "below_conduction_band_eV": 0.27}], "formation_energy_with_fermi_level_at_valence_band_top_eV": {"+1": -4.01, "-1": 6.57}, "formation_energy_with_fermi_level_in_mid_gap_eV": -1.23, "growth_for_these_energies": {"favours_the_defect": "most", "chemical_potentials_from_elements_at_0_K_eV": {"F": -6.3, "O": -6.47}, "in_equilibrium_with": ["elemental Dy", "solid DyOF from the Materials Project"]}}, "ground_state": {"method": "r²SCAN", "program": "our DFT code", "energy_above_hull_meV_per_atom": 27, "magnetic_order_without_4f_moments": "none"}, "notes_on_the_results": {"notes": ["The level (+1/−1) is where those two charges cross, but the charge 0 may be stable between them, since the search for a trapped electron found only one that has at most a quarter of its orbital on any one atom, and whose depth this method can't give. The charge of −1 may not be stable at all, since the state at a charge of 0 may lie lower.", "At a charge of +1, it has 4 Dy at 2.30 to 2.60 Å and 1 O at 2.63 Å, where O had 4 Dy at 2.20 to 2.39 Å and 1 O at 2.67 Å. At a charge of −1, it has 4 Dy at 2.20 to 2.55 Å and 1 O at 2.73 Å, where O had 4 Dy at 2.20 to 2.39 Å and 1 O at 2.67 Å, and lies 0.3 Å off the site.", "At a charge of −1 the extra electrons spread widely from each of the search's usual starting structures that settled in PBEsol, whose conduction band lies too low. So four distorted starting structures were relaxed again at a k-point where that band lies 0.20 eV higher. The lowest structure that kept those electrons localised was relaxed in r²SCAN at the usual k-point, and kept them there too.", "These further numbers aren't settled. At a charge of 0 the search for a trapped electron found one that is bound by 0.36 eV, but only 12% of it lies on its leading atom. The distortion that traps the electron costs 2.09 eV, so that its light would peak at 3.11 eV.", "F₂ and O₂ are taken as no richer than at 1000 K and 1 bar, and all else is at 0 K. With the Fermi level less than 4.01 eV above the valence-band top its energy is below zero, so it would form until it had pushed the Fermi level back.", "Only the nearest neighbours are listed, so longer bonds may be left out. HSE06 often makes so wide a gap too narrow, by a few tenths of an eV or, in the widest, by over 2 eV, so levels may lie further from one edge or both than is given, and one just inside the true gap may be missed. The edges' error also passes into the formation energies of charged states, and of those with a shallow or localised carrier.", "The remaining notes are on the crystal's structure and ground state.", "The crystal lies 27 meV per atom above another structure of this formula, one from the Materials Project in space group Ia-3."]}, "run_times": {"this_property": ["Our DFT code, r²SCAN single point (15 atoms, 60 k-points): 9 s on 4 vCPUs (AMD EPYC).", "Our DFT code, HSE06 single point with band energies (15 atoms, 36 k-points, bands at 4 k-points): 94 s on 16 vCPUs (AMD EPYC).", "Our DFT code, r²SCAN single point with band energies (15 atoms, 108 k-points, bands at 4 k-points): 11 s on 4 vCPUs (AMD EPYC).", "Our DFT code, r²SCAN DFPT Γ-point phonons, permittivity and Born charges with their ground state (15 atoms, 60 k-points, 80-point k-mesh for the field's response in a reduced basis, 192-point k-mesh for the sum of the electric susceptibility): 12 min on 16 vCPUs (Intel Xeon).", "pydefect, finite-size charge corrections, 18 runs: 2 to 4 s each on 4 vCPUs (AMD EPYC), summing to 44 s.", "Its runs, timed or not, include those on the perfect crystal, and any on an element, but not those behind its hull of competing phases."]}}